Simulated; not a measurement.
{"formula": "BaFe4Sb12", "space_group": "Im-3", "property": "thermal expansion", "method": {"name": "harmonic phonons by finite displacements in r²SCAN", "program": "Our DFT code for the forces and phonopy 4.13 for the interpolation, with our own scripts for the force constants and sums", "known_error": "In our tests of r²SCAN, 11 of 136 crystals with a measured structure had an imaginary mode, and in 7 crystals whose lowest mode was at 20i to 73i cm⁻¹, VASP's lay within 9 cm⁻¹ of it."}, "notes": ["The electrons are smeared by 0.15 eV, which weakens any anomaly that comes from the Fermi surface.", "The k-points can move a metal's low modes far: in our tests a denser mesh raised one by half in one metal, and made a large imaginary one real in another.", "The spectrum is that of this magnetic state, and weak moments that the real metal lacks could hide an instability.", "The values leave out spin–orbit coupling.", "The remaining notes are on the crystal's structure and ground state.", "r²SCAN puts the magnetic metals Cr, Fe and Co too low in energy beside many of their compounds, so one that has been made can seem unstable, most of all where that element is among its competing phases.", "r²SCAN can give a metal moments that are too large, or that the real one lacks, and can choose the wrong order."], "caution": "Some of these results are doubtful; see the notes after them.", "values": {"mean_linear_expansion_at_300_K_1e-6_per_K": null}, "structure": {"cell": {"a": 9.254}, "sites": [["Ba", "2a", 0, 0, 0], ["Fe", "8c", 0.25, 0.25, 0.25], ["Sb", "24g", 0, 0.1615, 0.3399]], "relaxed_in": "r²SCAN", "starting_structure": "a calculated one from the Materials Project"}, "ground_state": {"method": "r²SCAN", "program": "our DFT code", "energy_above_hull_meV_per_atom": 49, "magnetic_order": "antiferromagnetic"}, "notes_on_the_results": {"notes": ["No expansion was calculated, since the quasi-harmonic approximation needs every phonon to be real.", "The imaginary modes weren't calculated again with more k-points, although too few can make one where the bands are steep.", "There are imaginary modes at 2 of the 3 wavevectors that were calculated. The lowest calculated mode is 31i cm⁻¹ at Γ. It has 100% of its kinetic energy on Sb. Sb moves furthest. So in r²SCAN the crystal would distort at 0 K, but that functional can invent such a mode in a magnetic metal. In our test it gave a stable ferromagnet (hcp Co) a mode of about 250i cm⁻¹ in two codes, where PBEsol has a real one at 266 cm⁻¹."]}, "run_times": {"this_property": ["Our DFT code, r²SCAN single point, 25 runs (spin-polarised): from 46 s (34 atoms, 4×4×4 k-mesh) to 20 min (68 atoms, 32 k-points) on 16 vCPUs, summing to 3.5 h.", "phonopy, phonon spectrum and thermal properties from given force constants (17 atoms): 2 s on 4 vCPUs (AMD EPYC).", "phonopy, phonon density of states from given force constants (17 atoms): 2 s on 4 vCPUs (AMD EPYC).", "Together these used 56 vCPU-hours."]}}